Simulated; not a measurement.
{"formula": "La4BiTe3", "space_group": "R-3m", "property": "orbital make-up of the electronic states", "method": {"name": "r²SCAN+rVV10, with Löwdin's projections of the states", "program": "our DFT code", "known_error": "In our tests on 61 crystals, our DFT code and VASP agreed within 0.05 eV on a centre and 1 point on a share nine times in ten, but another choice of orbitals often changes a share by 10 to 60% of itself, and typically moves a centre by 0.1 eV, or by 0.3 for an early metal's d and 0.7 for a metal's p."}, "notes": ["Our DFT code projects the states on free atoms' orbitals, made orthogonal by Löwdin's method, and our own script averages over energy, so counts and shares are approximate.", "A shell's centre is the mean energy of the middle 80% of its filled states, over all its element's atoms, and its marks are the means around their 10% and 90% points. Its count includes its share of the bonds, so a formally empty shell has one too.", "Energies are from the Fermi level, and states are counted down to −12 eV, or −17 for La 5d, Bi 6s, Bi 6p, Te 5s and Te 5p. A shell may have gaps between its marks, so its centre is a mean and needn't be a level. Weight in a distant band can pull a mark far out, and the centre too.", "Densities of states are of both spins, and are converged to about 5%, except beside narrow peaks and in dips. Those at the Fermi level are averaged over about 0.1 eV, so beside a steep edge they take in its tail.", "The rest of the states lies in shells that aren't named, such as most elements' outer s, or in no orbital, as between the atoms. Most metals' empty p shells aren't projected on, so their neighbours' counts and shares take in part of that weight.", "The d shell of La is wide enough to take in part of the neighbours' states, so its weight in the filled states and at the Fermi level can be too high.", "The f shell of La is empty in the free atom, so its count is mixed in from other states, and its weight in the filled states and at the Fermi level depends much on the projection.", "These states are calculated without spin–orbit coupling, which would split Bi 6p and Te 5p."], "structure": {"cell": {"a": 4.607, "c": 44.885}, "sites": [["La", "6c", 0, 0, 0.126], ["La", "6c", 0, 0, 0.3754], ["Bi", "3a", 0, 0, 0], ["Te", "3b", 0, 0, 0.5], ["Te", "6c", 0, 0, 0.2491]], "relaxed_in": "r²SCAN+rVV10", "starting_structure": "a calculated one from the Alexandria database"}, "values": {"filled_shells": {"La 5d": {"electrons_per_atom": 2.1, "centre_eV": null, "lower_mark_eV": null, "upper_mark_eV": -0.3}, "La 4f": {"electrons_per_atom": 0.2, "centre_eV": -1.9, "lower_mark_eV": -4.1, "upper_mark_eV": -0.1}, "Bi 6s": {"electrons_per_atom": 1.6, "centre_eV": -10.89, "lower_mark_eV": -11.0, "upper_mark_eV": -10.8}, "Bi 6p": {"electrons_per_atom": 3.7, "centre_eV": -2.35, "lower_mark_eV": -3.3, "upper_mark_eV": -1.8}, "Te 5s": {"electrons_per_atom": 1.6, "centre_eV": -12.23, "lower_mark_eV": -12.5, "upper_mark_eV": -12.0}, "Te 5p": {"electrons_per_atom": 4.4, "centre_eV": -4.0, "lower_mark_eV": -4.8, "upper_mark_eV": -3.2}}, "states_at_the_fermi_level_per_eV_per_atom": 0.58, "mean_states_per_eV_per_atom_in_ranges_from_the_fermi_level": {"−1.5 to 0 eV": 0.25, "−0.3 to 0 eV": 0.48, "0 to 0.3 eV": 0.67, "0 to 1.5 eV": 2.74}, "shares_at_the_fermi_level_percent": {"La 5d": 71, "La 4f": 16, "Te 5p": 4, "Bi 6p": 2, "the rest": 6}, "states_at_the_fermi_level_per_eV_per_atom_of_its_element": {"La 5d": 0.82, "La 4f": 0.19, "Bi 6s": 0.003, "Bi 6p": 0.092, "Te 5s": 0.004, "Te 5p": 0.068}}, "ground_state": {"method": "r²SCAN+rVV10", "program": "our DFT code", "energy_above_hull_meV_per_atom": 4, "magnetic_order": "none"}, "notes_on_the_results": {"notes": ["Part of La 5d lies far down, among the s bands, which pull its lower mark down to −8.2 eV, and can pull its centre too, which comes out at −2.90 eV, so neither is given as a value.", "Within 1.5 eV of the Fermi level the density of states, per eV and atom and averaged over about 0.1 eV, is highest (12.23) at the upper end of that range. Within 1.5 eV of the Fermi level it is lowest (0.023) at −1.45 eV."]}, "run_times": {"this_property": ["Our DFT code, r²SCAN+rVV10 single point with density of states (8 atoms, 9×9×9 k-mesh, 17×17×17 k-mesh for the density of states): 48 s on 16 vCPUs (AMD EPYC)."]}}